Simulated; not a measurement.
{"formula": "Dy3FeGaSe7", "space_group": "P6_3", "property": "orbital make-up of the electronic states", "method": {"name": "r²SCAN, with Löwdin's projections of the states", "program": "our DFT code", "known_error": "In our tests on 61 crystals, our DFT code and VASP agreed within 0.05 eV on a centre and 1 point on a share nine times in ten, but another choice of orbitals often changes a share by 10 to 60% of itself, and typically moves a centre by 0.1 eV, or by 0.3 for an early metal's d and 0.7 for a metal's p."}, "notes": ["Our DFT code projects the states on free atoms' orbitals, made orthogonal by Löwdin's method, and our own script averages over energy, so counts and shares are approximate.", "A shell's centre is the mean energy of the middle 80% of its filled states, over all its element's atoms, and its marks are the means around their 10% and 90% points. Its count includes its share of the bonds, so a formally empty shell has one too.", "Energies are from the valence-band top, and states are counted down to −12 eV, or −17 for Dy 5d, Ga 4s, Ga 4p and Se 4p. A shell may have gaps between its marks, so its centre is a mean and needn't be a level. Weight in a distant band can pull a mark far out, and the centre too.", "The shares of the highest filled and the lowest empty state are means over any states that are degenerate with them. Those within 0.3 eV can differ, since a flatter band nearby can outweigh that state.", "The rest of the states lies in shells that aren't named, such as most elements' outer s, or in no orbital, as between the atoms. Most metals' empty p shells aren't projected on, so their neighbours' counts and shares take in part of that weight.", "The d shell of Dy is wide enough to take in part of the neighbours' states, so its weight in the filled states can be too high.", "These states are calculated without spin–orbit coupling, which would split Se 4p.", "The remaining notes are on the crystal's structure and ground state.", "Dy is calculated as trivalent, with its 4f electrons held in the core, so their moment and levels are left out. Its PAW file is pslibrary's, regenerated with an added f projector that was set by agreement with VASP.", "r²SCAN can choose the wrong magnetic order, or give one to a crystal that really has none."], "caution": "The crystal's structure or ground state is in some doubt; see the notes after the results.", "values": {"filled_shells": {"Dy 5d": {"electrons_per_atom": 1.8, "centre_eV": null, "lower_mark_eV": null, "upper_mark_eV": -1.6}, "Fe 3d": {"electrons_per_atom": 6.4, "centre_eV": -3.21, "lower_mark_eV": -4.9, "upper_mark_eV": -0.5}, "Ga 4s": {"electrons_per_atom": 1.0, "centre_eV": -7.94, "lower_mark_eV": -13.8, "upper_mark_eV": -4.6}, "Ga 4p": {"electrons_per_atom": 1.8, "centre_eV": null, "lower_mark_eV": null, "upper_mark_eV": -2.1}, "Se 4p": {"electrons_per_atom": 4.7, "centre_eV": -3.01, "lower_mark_eV": -5.1, "upper_mark_eV": -1.3}}, "shares_within_0.3_eV_of_the_valence_band_top_percent": {"Fe 3d": 73, "Se 4p": 20, "Dy 5d": 5, "the rest": 2}, "shares_within_0.3_eV_of_the_conduction_band_bottom_percent": {"Fe 3d": 76, "Se 4p": 10, "Dy 5d": 9, "the rest": 4}, "shares_of_the_highest_filled_state_percent": {"Fe 3d": 68, "Se 4p": 26, "Dy 5d": 4, "the rest": 1}, "shares_of_the_lowest_empty_state_percent": {"Fe 3d": 72, "Dy 5d": 15, "Se 4p": 9, "the rest": 4}}, "structure": {"cell": {"a": 10.021, "c": 6.445}, "sites": [["Dy", "6c", 0.1575, 0.3766, 0], ["Fe", "2a", 0, 0, 0.3306], ["Ga", "2b", "1/3", "2/3", 0.422], ["Se", "2b", "1/3", "2/3", 0.7917], ["Se", "6c", 0.0853, 0.5653, 0.2644], ["Se", "6c", 0.1065, 0.2415, 0.5894]], "relaxed_in": "r²SCAN", "starting_structure": "a measured one from the Crystallography Open Database"}, "ground_state": {"method": "r²SCAN", "program": "our DFT code", "energy_above_hull_meV_per_atom": 37, "magnetic_order_without_4f_moments": "antiferromagnetic"}, "notes_on_the_results": {"notes": ["Part of Dy 5d lies far down, among the s bands, which pull its lower mark down to −12.1 eV, and can pull its centre too, which comes out at −4.00 eV, so neither is given as a value.", "Part of Ga 4p lies far down, among the s bands, which pull its lower mark down to −13.2 eV, and can pull its centre too, which comes out at −6.51 eV, so neither is given as a value.", "The remaining notes are on the crystal's structure and ground state.", "A distortion to a lower symmetry strains the crystal by up to 0.5% and shifts atoms by up to 0.04 Å, which is averaged out in the structure that is given.", "Without a U, the gap in r²SCAN of a compound with moments on an open d shell can be several times too narrow."]}, "run_times": {"this_property": ["Our DFT code, r²SCAN single point with density of states (48 atoms, 45 k-points, 216-point k-mesh for the density of states, spin-polarised): 65 min on 16 vCPUs (AMD EPYC)."]}}